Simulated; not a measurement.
{"material": "I4/mcm CuAl₂(110) on Fm-3m PaAs(100)", "family": "joints between two conductors", "design": {"substrate": "PaAs", "film": "CuAl2", "fit": 1}, "method": "One abrupt interface between two stoichiometric slabs in vacuum, at 0 K, with the film strained to the substrate. Indices are on the axes of each space group's standard setting. Each crystal was relaxed beforehand in r²SCAN+rVV10 in VASP. The learned potential PET-MAD ranked its faces and endings, and with D3 chose the arrangement, and but for magnetic metals and some other magnets set the film's thinning and inner displacements and each slab's far face, which DFT holds as they are. r²SCAN+rVV10 in our DFT code (PAW, 480 eV, dipole correction) relaxed up to 6 Å on each side of the interface, and the same atoms of each slab alone, for up to three pairs of endings. The values are those of the pair with the highest work of separation less the cost of its two cuts, which is the potential's less what the bare slabs gain in DFT.", "check_against_measurements": {"summary": "The works were compared with published values for 30 pairs. The 6 pairs of solid elements, whose values rest on estimated surface energies, were 0.27 J/m² off (root mean square), but the 24 of a metal on a carbide, nitride or boride, mostly measured as liquid drops and then raised by 28% (the median by which the solid metals' calculated surface energies exceed their liquids' measured surface tensions), were 1.3 J/m² too high on average, and their differences hardly beat predicting none (1.15 against 1.26 J/m²). The work functions of 41 faces, nearly all of elements, were 0.31 eV off, and 0.11 eV too low on average. Works between other compounds, and the distance, are unchecked. About a fifth of the library was added after this comparison: most of its magnets, ordered alloys and semimetals, every crystal of over 24 atoms, and those with Pr, Nd or a noble gas.", "properties": {"work of separation": {"bar": "missed, with an error in a change of 1.18 J/m², against a bar of 0.45 and 1.44 for predicting no change", "least_change_taken_as_resolved": "1.45 J/m²"}, "contact potential": {"bar": "missed, with an error in a change of 0.41 eV, against a bar of 0.30 and 0.82 for predicting no change", "least_change_taken_as_resolved": "0.45 eV"}}}, "warnings": ["Nothing tests how far the two crystals would react in time, or whether this interface could be grown. Other faces, endings or oxygen contents can give very different values."], "substrate": {"formula": "PaAs", "space_group": "Fm-3m", "lattice_lengths_A": [5.767, 5.767, 5.767], "face": "(100)", "cells_in_the_ending": 1, "outer_planes_before_relaxing": "PaAs, PaAs at 2.9 Å", "on_the_relaxed_bare_face": "each element's outermost atom lies at a depth of 0.0 Å for As and 0.4 Å for Pa", "bare_work_function_eV": 3.3}, "film": {"formula": "CuAl2", "space_group": "I4/mcm", "lattice_lengths_A": [5.99, 5.99, 4.791], "face": "(110)", "cells_in_the_ending": 1, "outer_planes_before_relaxing": "Al, Cu₂ at 0.8 Å, Al at 1.5 Å, Al₂ at 2.9 Å", "on_the_relaxed_bare_face": "each element's outermost atom lies at a depth of 0.0 Å for Al and 0.5 Å for Cu", "note": "The lattice lengths are the unstrained crystal's, and the bare levels the strained film's.", "bare_work_function_eV": 4.44}, "fit": "5 cells of CuAl₂(110) on 6 of PaAs(100), with [1-13] along [011], in 99.8 Å² and 138 atoms; the film is strained by +0.8% and −2.5% in the plane and +0.7% along its normal", "values": {"work_of_separation_J_per_m2": 2.0, "shortest_distance_across_A": 2.45, "contact_potential_eV": 1.14}, "standard_errors": {}, "definitions": {"work_of_separation_J_per_m2": "The energy to part the interface into two relaxed slabs, with the film still strained.", "shortest_distance_across_A": "The shortest distance between an atom of the substrate and one of the film.", "contact_potential_eV": "The film's work function less the substrate's, on the bare faces that join."}, "search": ["the learned potential PET-MAD, with D3's dispersion, relaxed 32 placings of 2 pairs of endings, and has a work of separation of 2.10 J/m² for this one", "PaAs ends, before relaxing and in one cell of its face, in PaAs, PaAs at 2.9 Å", "CuAl₂ ends, before relaxing and in one cell of its face, in Al, Cu₂ at 0.8 Å, Al at 1.5 Å, Al₂ at 2.9 Å"], "other_endings": ["in the same DFT with CuAl₂ ending in Al₂, Al at 1.3 Å, Cu₂ at 2.1 Å, Al at 2.9 Å, which ranks 0.26 J/m² behind: contact potential +1.21 eV and work of separation 1.75 J/m², with a bare work function of 4.51 eV for CuAl₂ and Al–As nearest across (its joined cell's furthest atom, of Pa, moved 0.47 Å)"], "bonding": "shortest distance across 2.45 Å (Al–As, the film's atom first); contacts within 1.17 times their covalent radii and 0.7 Å of both atoms' shortest: Al–As 4.0 per nm² at 2.45–2.61 Å, Cu–As 2.0 per nm² at 2.53–2.54 Å, Cu–Pa 12.0 per nm² at 2.92–3.47 Å, Al–Pa 10.0 per nm² at 3.05–3.62 Å", "structure": {"cell_A": [[-8.156, 0.0, 0.0], [-4.078, -12.235, 0.0], [0.0, 0.0, 35.84]], "symbols": "Pa As Pa As Pa As Pa As Pa As Pa As Pa As Pa As Pa As Pa As Pa As Pa As Pa As Pa As Pa As Pa As Pa As Pa As Pa As Pa As Pa As Pa As Pa As Pa As Al Al Al Cu Cu Al Al Al Al Cu Cu Al Al Al Al Cu Cu Al Al Al Al Cu Cu Al Al Al Al Cu Cu Al Al Al Al Cu Cu Al Al Al Al Cu Cu Al Al Al Al Cu Cu Al Al Al Al Cu Cu Al Al Al Al Cu Cu Al Al Al Al Cu Cu Al Al Al Al Cu Cu Al Al Al Al Cu Cu Al Al Al Al Cu Cu Al Al Al Al Cu Cu Al", "substrate_atoms": 48, "positions_from_the_learned_potential_A": [[-6.11, -6.14, 7.23], [-8.15, -8.19, 6.86], [-8.15, -8.16, 9.86], [-6.11, -6.12, 9.97], [-6.12, -6.11, 12.81], [-8.16, -8.15, 12.76], [-8.24, -8.14, 15.63], [-6.1, -6.17, 15.67], [-6.11, -2.06, 7.23], [-8.15, -4.11, 6.86], [-8.15, -4.08, 9.86], [-6.11, -2.04, 9.97], [-6.13, -2.04, 12.83], [-8.16, -4.07, 12.83], [-8.13, -4.14, 15.76], [-6.12, -1.96, 15.72], [-10.19, -6.14, 7.23], [-4.07, -8.19, 6.86], [-4.07, -8.16, 9.86], [-10.19, -6.12, 9.97], [-2.04, -6.11, 12.71], [-4.08, -8.15, 12.76], [-4.0, -8.13, 15.64], [-2.06, -6.09, 15.45], [-2.03, -2.06, 7.23], [-4.07, -4.11, 6.86], [-4.07, -4.08, 9.86], [-2.03, -2.04, 9.97], [-2.01, -2.02, 12.82], [-4.08, -4.06, 12.75], [-4.11, -4.08, 15.62], [-2.04, -2.09, 15.71], [-6.11, -10.22, 7.23], [-4.07, -0.03, 6.86], [-4.07, -0.0, 9.86], [-6.11, -10.19, 9.97], [-6.11, -10.18, 12.81], [-4.08, -0.0, 12.76], [-8.13, -12.2, 15.62], [-6.15, -10.11, 15.67], [-10.19, -10.22, 7.23], [-8.15, -0.03, 6.86], [-8.15, -0.0, 9.86], [-10.19, -10.19, 9.97], [-10.19, -10.19, 12.71], [-4.08, -12.22, 12.84], [-4.11, -12.14, 15.76], [-10.19, -10.19, 15.46], [-6.77, -6.95, 28.98], [-5.48, -9.37, 28.98], [-4.09, -6.94, 27.76], [-8.16, -6.94, 26.84], [-6.12, -5.71, 26.82], [-6.13, -8.16, 26.12], [-4.71, -5.75, 24.72], [-3.46, -8.12, 24.72], [-6.12, -8.16, 23.4], [-6.13, -5.72, 22.6], [-8.16, -6.94, 22.6], [-4.08, -6.94, 21.82], [-6.74, -6.95, 20.48], [-5.5, -9.37, 20.48], [-4.08, -6.95, 19.13], [-4.08, -9.41, 18.41], [-10.2, -8.16, 18.33], [-6.12, -8.16, 17.93], [-10.85, -9.4, 28.98], [-9.56, -11.82, 28.98], [-8.17, -9.38, 27.76], [-4.09, -9.38, 26.84], [-10.2, -8.16, 26.82], [-10.21, -10.61, 26.12], [-8.79, -8.2, 24.72], [-7.54, -10.57, 24.72], [-10.2, -10.61, 23.4], [-10.2, -8.16, 22.63], [-4.08, -9.38, 22.6], [-8.17, -9.39, 21.82], [-10.83, -9.4, 20.5], [-9.58, -11.79, 20.55], [-8.16, -9.37, 19.13], [-8.16, -11.84, 18.53], [-6.13, -10.64, 18.2], [-10.16, -10.6, 17.87], [-6.77, -2.06, 28.98], [-5.48, -4.48, 28.98], [-4.09, -2.04, 27.76], [-8.16, -2.04, 26.84], [-6.12, -0.82, 26.82], [-6.13, -3.27, 26.12], [-4.71, -0.86, 24.72], [-3.46, -3.23, 24.72], [-6.12, -3.27, 23.4], [-6.13, -0.82, 22.62], [-8.16, -2.04, 22.6], [-4.08, -2.04, 21.86], [-6.75, -2.03, 20.48], [-5.51, -4.44, 20.54], [-4.08, -2.04, 19.2], [-4.08, -4.48, 18.53], [-2.04, -3.29, 18.26], [-6.09, -3.25, 17.98], [-6.77, -11.85, 28.98], [-1.4, -2.03, 28.98], [-4.09, -11.83, 27.76], [-8.16, -11.83, 26.84], [-6.12, -10.61, 26.82], [-2.05, -0.82, 26.12], [-4.71, -10.65, 24.72], [-7.54, -0.78, 24.72], [-2.04, -0.82, 23.4], [-6.12, -10.6, 22.6], [-8.16, -11.83, 22.63], [-4.08, -11.83, 21.81], [-6.74, -11.87, 20.55], [-1.41, -2.05, 20.49], [-4.07, -11.83, 19.12], [-8.16, -2.04, 18.4], [-6.12, -0.78, 18.25], [-2.07, -0.83, 17.98], [-2.69, -4.51, 28.98], [-9.56, -6.92, 28.98], [-8.17, -4.49, 27.76], [-4.09, -4.49, 26.84], [-2.05, -3.27, 26.82], [-2.05, -5.71, 26.12], [-8.79, -3.3, 24.72], [-7.54, -5.67, 24.72], [-2.04, -5.72, 23.4], [-2.04, -3.27, 22.62], [-4.08, -4.49, 22.63], [-8.17, -4.49, 21.81], [-2.66, -4.53, 20.55], [-9.57, -6.92, 20.5], [-8.17, -4.48, 19.12], [-8.16, -6.9, 18.42], [-6.11, -5.68, 18.19], [-2.08, -5.71, 17.86]], "relaxed_positions_A": [[-6.11, -6.14, 7.23], [-8.15, -8.19, 6.86], [-8.15, -8.16, 9.86], [-6.11, -6.12, 9.97], [-6.11, -6.11, 12.78], [-8.15, -8.15, 12.86], [-8.18, -8.15, 15.87], [-6.12, -6.12, 15.64], [-6.11, -2.06, 7.23], [-8.15, -4.11, 6.86], [-8.15, -4.08, 9.86], [-6.11, -2.04, 9.97], [-6.1, -2.04, 12.79], [-8.15, -4.07, 12.88], [-8.17, -4.08, 15.91], [-6.08, -2.03, 15.67], [-10.19, -6.14, 7.23], [-4.07, -8.19, 6.86], [-4.07, -8.16, 9.86], [-10.19, -6.12, 9.97], [-2.03, -6.11, 12.72], [-4.07, -8.15, 12.86], [-4.04, -8.14, 15.88], [-2.04, -6.11, 15.49], [-2.03, -2.06, 7.23], [-4.07, -4.11, 6.86], [-4.07, -4.08, 9.86], [-2.03, -2.04, 9.97], [-2.04, -2.02, 12.78], [-4.07, -4.07, 12.79], [-4.07, -4.09, 15.7], [-2.06, -2.04, 15.66], [-6.11, -10.22, 7.23], [-4.07, -0.03, 6.86], [-4.07, -0.0, 9.86], [-6.11, -10.19, 9.97], [-6.11, -10.19, 12.78], [-4.07, 0.01, 12.79], [-8.15, -12.21, 15.7], [-6.11, -10.18, 15.64], [-10.19, -10.22, 7.23], [-8.15, -0.03, 6.86], [-8.15, -0.0, 9.86], [-10.19, -10.19, 9.97], [-10.19, -10.19, 12.73], [-4.07, -12.24, 12.88], [-4.06, -12.21, 15.91], [-10.19, -10.18, 15.49], [-6.76, -6.95, 29.16], [-5.47, -9.37, 29.16], [-4.08, -6.94, 27.93], [-8.16, -6.93, 27.01], [-6.12, -5.71, 26.99], [-6.12, -8.16, 26.29], [-4.7, -5.75, 24.9], [-3.46, -8.12, 24.9], [-6.12, -8.16, 23.57], [-6.12, -5.72, 22.76], [-8.15, -6.95, 22.76], [-4.07, -6.92, 21.96], [-6.74, -6.93, 20.62], [-5.49, -9.39, 20.61], [-4.08, -6.92, 19.26], [-4.08, -9.43, 18.57], [-10.19, -8.16, 18.46], [-6.12, -8.16, 18.12], [-10.84, -9.4, 29.16], [-9.55, -11.81, 29.16], [-8.16, -9.38, 27.93], [-4.08, -9.38, 27.01], [-10.2, -8.16, 26.99], [-10.2, -10.61, 26.29], [-8.78, -8.2, 24.9], [-7.54, -10.57, 24.9], [-10.19, -10.61, 23.57], [-10.19, -8.16, 22.79], [-4.08, -9.37, 22.76], [-8.16, -9.4, 21.96], [-10.83, -9.4, 20.64], [-9.55, -11.78, 20.66], [-8.15, -9.41, 19.26], [-8.15, -11.84, 18.6], [-6.13, -10.64, 18.14], [-10.18, -10.57, 17.91], [-6.76, -2.06, 29.16], [-5.47, -4.47, 29.16], [-4.08, -2.04, 27.93], [-8.16, -2.04, 27.01], [-6.12, -0.82, 26.99], [-6.12, -3.27, 26.29], [-4.7, -0.86, 24.9], [-3.46, -3.22, 24.9], [-6.12, -3.27, 23.57], [-6.12, -0.83, 22.77], [-8.15, -2.04, 22.75], [-4.08, -2.04, 21.95], [-6.76, -2.04, 20.58], [-5.48, -4.46, 20.64], [-4.07, -2.04, 19.29], [-4.07, -4.48, 18.6], [-2.02, -3.34, 18.4], [-6.07, -3.21, 18.0], [-6.76, -11.85, 29.16], [-1.4, -2.03, 29.16], [-4.08, -11.83, 27.93], [-8.16, -11.83, 27.01], [-6.12, -10.6, 26.99], [-2.04, -0.82, 26.29], [-4.7, -10.64, 24.9], [-7.54, -0.78, 24.9], [-2.04, -0.82, 23.57], [-6.11, -10.6, 22.76], [-8.16, -11.84, 22.78], [-4.08, -11.83, 21.97], [-6.75, -11.86, 20.65], [-1.39, -2.05, 20.59], [-4.11, -11.84, 19.25], [-8.15, -2.04, 18.46], [-6.13, -0.74, 18.39], [-2.08, -0.87, 17.99], [-2.69, -4.51, 29.16], [-9.55, -6.92, 29.16], [-8.16, -4.49, 27.93], [-4.08, -4.49, 27.01], [-2.04, -3.26, 26.99], [-2.04, -5.71, 26.29], [-8.78, -3.3, 24.9], [-7.54, -5.67, 24.9], [-2.04, -5.71, 23.57], [-2.03, -3.26, 22.77], [-4.08, -4.48, 22.78], [-8.16, -4.49, 21.97], [-2.68, -4.54, 20.66], [-9.55, -6.92, 20.65], [-8.12, -4.48, 19.25], [-8.15, -6.9, 18.57], [-6.1, -5.69, 18.13], [-2.05, -5.75, 17.91]], "largest_force_eV_per_A": 0.038}, "run_times": ["structure search with the learned potential PET-MAD and D3 (138 atoms): 195 s on 16 vCPUs (AMD EPYC).", "r²SCAN+rVV10 relaxation of a slab in our DFT code, 3 runs (48 to 138 atoms): 407 to 3,520 s each on 16 vCPUs (AMD EPYC).", "r²SCAN+rVV10 single point of a slab in our DFT code, 3 runs (48 to 138 atoms): 272 to 6,824 s each on 16 vCPUs (AMD EPYC, Intel Xeon).", "r²SCAN+rVV10 relaxation of a slab in our DFT code, 2 runs (90 atoms): 73 to 98 s each on 16 vCPUs (AMD EPYC).", "r²SCAN+rVV10 single point of a slab in our DFT code, 2 runs (90 atoms): 109 to 115 s each on 16 vCPUs (AMD EPYC)."]}